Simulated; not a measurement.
{"formula": "Y2Rh5SiB2", "space_group": "P4/mbm", "property": "relaxed structure and formation energy", "method": {"name": "r²SCAN", "program": "dft", "known_error": "On alloys and other crystals with few anions or none in our tests, it missed measured formation enthalpies by 0.05 eV per atom and volumes by 1.5% on average. Its competing phases and elements may have used any of our builds. Put on one zero, their energies agreed within 0.13 meV per atom in nine of ten, but about one magnetic run in fifty ended in another state."}, "notes": ["A learned potential took the relaxation's first steps, and DFT finished it. No distortion of lower symmetry was looked for, except any that an order of spins or orbitals brings, so the crystal may be unstable against one.", "The hull is built from a list of measured and predicted phases of these elements, in the same method. Most of those were relaxed by a learned potential and then loosely by DFT, which in a few left the potential's cell as it was.", "In our tests the cohesive energies of 22 transition metals missed by 0.4 eV per atom on average, and a compound carries its elements' errors in proportion.", "The states at the Fermi level are averaged over about 0.1 eV.", "A label such as Rh1 counts that element's sites, in the structure's order.", "Our list of phases has no other structure of this formula, so none was compared."], "values": {"formation_energy_eV_per_atom": -0.87, "energy_above_hull_meV_per_atom": 42, "cohesive_energy_eV_per_atom": 6.12, "band_gap_eV": 0.0, "states_at_fermi_level_per_eV_per_atom": 0.19, "unenhanced_sommerfeld_coefficient_mJ_per_K2_per_mol_of_atoms": 0.45, "density_g_per_cm3": 8.88, "volume_Å3_per_atom": 13.88, "magnetic_order": "none", "dimensions_of_bonding": 3, "is_polar": false, "nearest_neighbours_Å": {"Rh–B": 2.26, "Rh–Si": 2.64, "Y–B": 2.66}, "neighbours": {"Y": "3 B (1 at 2.66 and 2 at 2.82 Å), 10 Rh (2 at 2.82, 4 at 2.89 and 4 at 2.97 Å) and 2 Y at 3.20 Å", "Rh1": "4 B at 2.27 Å, 4 Rh at 2.73 Å and 4 Y at 2.82 Å", "Rh2": "2 B at 2.26 Å (90° apart), 2 Si at 2.64 Å, 4 Rh (1 at 2.73, 1 at 2.84 and 2 at 2.97 Å) and 4 Y (2 at 2.89 and 2 at 2.97 Å)", "Si": "8 Rh at 2.64 Å [cube]", "B": "6 Rh (4 at 2.26 and 2 at 2.27 Å) and 3 Y (1 at 2.66 and 2 at 2.82 Å)"}, "shortest_distances_of_other_pairs_Å": {"Si–Si": 3.2, "Y–Si": 3.43}, "lowest_mixture_of_other_formulas": [{"formula": "Y2Rh5B4", "space_group": "Fmmm", "share_of_atoms": 0.44, "formation_energy_eV_per_atom": -0.789, "structure_is_by_analogy": true}, {"formula": "YRh2Si", "space_group": "Cmcm", "share_of_atoms": 0.24, "formation_energy_eV_per_atom": -1.097, "structure_is_by_analogy": true}, {"formula": "YRh3B", "space_group": "Pm-3m", "share_of_atoms": 0.2, "formation_energy_eV_per_atom": -0.828, "structure_is_from": "the Materials Project"}, {"formula": "YRh3Si2", "space_group": "Imma", "share_of_atoms": 0.12, "formation_energy_eV_per_atom": -1.132, "structure_is_from": "the Materials Project"}], "energy_above_that_mixture_meV_per_atom": 42}, "structure": {"cell": {"a": 9.308, "c": 3.204}, "sites": [["Y", "4g", 0.1759, 0.6759, 0], ["Rh", "2c", 0, 0.5, 0.5], ["Rh", "8j", 0.069, 0.215, 0.5], ["Si", "2a", 0, 0, 0], ["B", "4g", 0.3783, 0.8783, 0]], "relaxed_in": "r²SCAN", "before_relaxation": {"source": "a calculated one from the Alexandria database", "space_group": "P4/mbm", "cell": {"a": 9.384, "c": 3.221}, "sites": [["Y", "4g", 0.176, 0.676, 0], ["Rh", "2c", 0, 0.5, 0.5], ["Rh", "8j", 0.0687, 0.215, 0.5], ["Si", "2a", 0, 0, 0], ["B", "4g", 0.3778, 0.8778, 0]]}}, "notes_on_the_results": {"notes": ["The formation energy is relative to hcp Y (ferromagnetic in r²SCAN, unlike the real metal; the moments lower that metal by about 40 meV per Y atom), fcc Rh, diamond Si and α-rhombohedral B.", "No lower state came from starting with parallel spins.", "Its electrons could fill whole bands, but these overlap the next by at least 1.59 eV."]}, "run_times": {"relaxation_and_ground_state": ["The learned potential PET-MAD, first guess at the structure, which DFT may not use (20 atoms): 13 s on 4 vCPUs (Intel Xeon).", "r²SCAN single point, 4 runs (20 atoms): from 17 s (32 k-points, spin-polarised) to 35 s (112 k-points, spin-polarised, light settings) on 4 vCPUs, summing to 1.7 min.", "r²SCAN single point (20 atoms, 324 k-points): 12 s on 16 vCPUs (Intel Xeon).", "r²SCAN relaxation (20 atoms, 144 k-points, 5 steps): 9 s on 16 vCPUs (Intel Xeon).", "r²SCAN single point with band energies (20 atoms, 162 k-points, bands at 108 k-points): 18 s on 16 vCPUs (Intel Xeon).", "Together these used 18 vCPU-minutes."]}}